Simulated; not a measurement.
{"formula": "Ba2Au3GaSb4", "space_group": "P-4m2", "property": "Bader charges", "method": {"name": "r²SCAN+rVV10, with Bader's analysis of the density", "program": "our DFT code", "known_error": "In our tests on over 100 crystals, our DFT code's and VASP's mean charges of an element differed by 0.01 e in the median, and by about 0.3 e at most, in perchlorates, where our DFT code's match a calculation with all the electrons."}, "notes": ["Sites are numbered by element in the order of the structure's list, and are given only where an element's atoms differ by 0.05 e or more.", "A Bader charge is not an oxidation state: in a salt it's usually smaller, and in an alloy it also counts how the atoms share the space.", "Our own script averages the atoms' charges, and gives any maximum of the density on a bond between two like atoms of a non-metal or metalloid to those atoms.", "Electrons between the atoms, as in an electride, count as an atom's unless the density has a maximum there.", "The values leave out spin–orbit coupling."], "values": {"mean_charges_e": {"Ba": 1.35, "Au": -0.77, "Ga": 0.07, "Sb": -0.11}, "charges_of_unlike_sites_e": {"Au1": -0.74, "Au2": -0.79, "Sb1": 0.02, "Sb2": 0.03, "Sb3": -0.25}, "mean_basin_volumes_Å3": {"Ba": 27.3, "Au": 26.6, "Ga": 20.8, "Sb": 27.9}}, "structure": {"cell": {"a": 4.964, "c": 10.823}, "sites": [["Ba", "2g", 0, 0.5, 0.2462], ["Au", "1a", 0, 0, 0], ["Au", "2g", 0, 0.5, 0.6245], ["Ga", "1b", 0.5, 0.5, 0], ["Sb", "1c", 0.5, 0.5, 0.5], ["Sb", "1d", 0, 0, 0.5], ["Sb", "2g", 0, 0.5, 0.8752]], "relaxed_in": "r²SCAN+rVV10", "starting_structure": "a calculated one from the Alexandria database"}, "ground_state": {"method": "r²SCAN+rVV10", "program": "our DFT code", "energy_above_hull_meV_per_atom": 53, "magnetic_order": "none"}, "run_times": {"this_property": ["Our DFT code, r²SCAN+rVV10 single point with Bader charges (10 atoms, 384 k-points): 45 s on 4 vCPUs (AMD EPYC)."]}}